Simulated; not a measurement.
{"formula": "Rb2PuBr6", "space_group": "Fm-3m", "property": "magnetic ground state among collinear orders", "method": {"name": "r²SCAN+rVV10", "program": "dft", "known_error": "On compounds of Ce, Yb and the actinides in our tests, it told rightly whether a magnet has a net moment or is an antiferromagnet in 29 of 41, and gave moments to 30 of 43 that have no magnetic order."}, "notes": ["The moments are spins alone, and a site's is that within a sphere whose radius is about 0.4 of its atom's shortest bond.", "The values with spin–orbit coupling rest on a further run, with no atom moved and the spins started along c. All the others leave it out. A small change in an actinide's spin doesn't show that the coupling matters little.", "A partly filled 5f shell has several states in r²SCAN, and a calculation can end in one that is up to 0.1 eV per atom above the lowest, with another gap and another ranking of the magnetic orders.", "The moments on plutonium are the spins alone, without the orbital moment, which opposes the spin and is usually as large or larger. The real moments on plutonium, and their order, may be quite different, or they may vanish.", "The fillings of the 5f orbitals in these states weren't compared, so some of the difference between them may not be a coupling of the spins.", "r²SCAN puts the filled 5f levels of plutonium too high and the empty ones too low, so the real gap may be much wider than r²SCAN's, as it was by 1.5 to 2 eV in our tests of three dioxides."], "caution": "Some of these results are doubtful; see the notes after them.", "structure": {"cell": {"a": 10.781}, "sites": [["Rb", "8c", 0.25, 0.25, 0.25], ["Pu", "4a", 0, 0, 0], ["Br", "24e", 0.254, 0, 0]], "relaxed_in": "r²SCAN+rVV10", "starting_structure": "a calculated one from the Alexandria database"}, "values": {"magnetic_order": "antiferromagnetic", "kind_of_order_is_decided_in_this_method": true, "net_moment_μB_per_formula_unit": 0.0, "site_moments_μB": {"Pu": [4.18, -4.18], "Br": [0.06, -0.06]}, "with_spin_orbit": {"sizes_of_spin_moments_μB": {"Pu": 3.8}}, "without_it_on_the_same_k_points": {"sizes_of_spin_moments_μB": {"Pu": 4.18}}, "list_of_orders": [{"order": "the ground state's order (spins opposed in half of the Pu–Pu pairs at 7.62 Å)", "energy_meV_per_magnetic_atom": -27}, {"order": "spins opposed in 2/3 of the Pu–Pu pairs at 7.62 Å", "energy_meV_per_magnetic_atom": -5.2}, {"order": "parallel spins", "energy_meV_per_magnetic_atom": 0}]}, "ground_state": {"method": "r²SCAN+rVV10", "program": "dft", "energy_above_hull_meV_per_atom": 17}, "notes_on_the_results": {"notes": ["By their coarse meshes of k-points, the list's energies can be several meV off.", "The crystal lies 17 meV per atom above another structure of this formula, one built by analogy with a form of Rb₂PuCl₆, in space group P6_3mc.", "Spins are opposed in half of the Pu–Pu pairs at 7.62 Å and in all at 10.78 Å. The spins form alternating (111) layers, 6.2 Å apart. With its spins parallel, the net moment is 4.00 μB per formula unit, which counts the spin outside the spheres too.", "This is the lowest state found from three collinear starts. The list's distances and energies, per Pu, are from rougher runs with fewer k-points, on the structure relaxed from parallel spins. With the two compared states relaxed and with the full k-points, this state lies 30 meV per Pu below parallel spins.", "In its magnetic order, a distortion strains the crystal by up to 0.6%, which is averaged out in the structure that is given."]}}